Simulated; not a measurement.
{"formula": "SnGeS3", "space_group": "P2_1/c", "property": "relaxed structure and ground state", "method": {"name": "vdW-DF-cx", "program": "VASP 6.6.1", "in_general": "The crystal is relaxed with density functional theory in VASP, a plane-wave PAW code, using vdW-DF-cx, a nonlocal van der Waals functional, with spin. DFT starts from a learned potential's guess (PET-MAD or PET-OMat) where that lies near the starting structure, and from the starting structure too where the guess goes far. A few collinear magnetic orders are tried wherever a moment survives, and the relaxation keeps the starting symmetry unless such an order lowers it. All this is at 0 K, for perfectly ordered crystals, without zero-point energy, spin–orbit coupling or a Hubbard U. VASP gives the energies, forces and stresses, and our own optimiser moves the atoms and the cell, with the stress corrected for the finite cutoff."}, "values": {"volume_Å3_per_atom": 23.71, "density_g_per_cm3": 4.03, "formation_energy_eV_per_atom": -0.424, "band_gap_eV": 1.27, "least_direct_gap_eV": 1.55, "magnetic_order": "none"}, "structure": {"cell": {"a": 7.164, "b": 9.99, "c": 6.862, "beta": 105.09}, "sites": [["Sn", "4e", 0.1315, 0.0856, 0.2676], ["Ge", "4e", 0.3219, 0.7047, 0.5004], ["S", "4e", 0.0491, 0.6803, 0.9269], ["S", "4e", 0.2253, 0.4981, 0.4066], ["S", "4e", 0.4836, 0.2071, 0.6796]], "relaxed_in": "vdW-DF-cx", "starting_structure": "a measured one from the Crystallography Open Database", "before_relaxation": {"space_group": "P2_1/c", "cell": {"a": 7.27, "b": 10.197, "c": 6.846, "beta": 105.34}, "sites": [["Sn", "4e", 0.1247, 0.0815, 0.2738], ["Ge", "4e", 0.3189, 0.7084, 0.4967], ["S", "4e", 0.0519, 0.6783, 0.9191], ["S", "4e", 0.2241, 0.5054, 0.4132], ["S", "4e", 0.4874, 0.2158, 0.6856]]}}, "measured": ["Measured at an unlisted temperature: a = 7.270 Å, b = 10.197 Å, c = 6.846 Å and β = 105.34° (Sejkora et al., European Journal of Mineralogy, 2001; COD 9005509). The relaxed volume is 3.1% smaller. In the measured cell, the relaxed fractional coordinates put every atom within 0.10 Å of its measured place."], "notes_on_the_results": {"notes": ["Relaxed SnGeS₃: space group P2_1/c, 20 atoms in the primitive cell, 23.71 Å³ per atom, 4.03 g/cm³", "Neighbours: Sn has 5 S at 2.67 to 2.99 Å [2 more S at 3.44 to 3.48 Å]. Ge has 4 S (1 at 2.21, 1 at 2.22 and 2 at 2.27 Å) [GeS₄ tetrahedron, angles 102 to 120°]. S1 has 1 Ge at 2.21 Å and 3 Sn (1 at 2.83, 1 at 2.89 and 1 at 2.99 Å). S2 has 1 Ge at 2.22 Å and 2 Sn at 2.67 and 2.86 Å. S3 has 2 Ge at 2.27 Å (103° apart). The shortest Sn–Ge distance is 3.50 Å and Ge–Ge 3.55 Å.", "The strongest bonds, judged by their lengths, form layers, and the shortest contact between those is S–S at 3.40 Å.", "DFT ends in this structure both from the starting structure and from a learned potential's guess.", "Formation energy: −0.424 eV per atom, from white Sn (space group I4_1/amd; vdW-DF-cx puts this form 56 meV per atom lower than grey Sn), Ge (space group Fd-3m) and orthorhombic S₈ (space group Fddd).", "Magnetism: no moments survive from a start with parallel spins.", "Band gap (vdW-DF-cx): 1.27 eV, indirect, from the zone-boundary point k = (0.5, 0, 0) to Γ. The least direct gap is 1.55 eV, at Γ. Here k is in the reciprocal axes of the conventional cell."]}, "run_times": {"this_calculation": ["VASP, vdW-DF-cx single point, 2 runs (20 atoms, 12 k-points, spin-polarised, light settings): 75 s to 1.9 min each on 32 vCPUs.", "The learned potential PET-OMat, finite-difference Hessian to precondition DFT's relaxation, 4 runs (20 atoms): 11 to 12 s each on 4 vCPUs (AMD EPYC), summing to 45 s.", "VASP, vdW-DF-cx relaxation, 4 runs (20 atoms): from 3.6 min (12 k-points, 3 steps) to 9.3 min (12 k-points, 10 steps) on 32 vCPUs (AMD EPYC), summing to 25 min.", "VASP, vdW-DF-cx single point with band energies (20 atoms, 20 k-points, bands at 100 k-points): 11 min on 32 vCPUs (AMD EPYC).", "Together these used 21 vCPU-hours."]}}